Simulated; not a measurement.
{"formula": "C28H30N4O4", "space_group": "P-1", "property": "electric field gradients and quadrupole couplings", "method": {"name": "r²SCAN+rVV10", "program": "dft", "known_error": "In our tests on 74 crystals, 83 quadrupole couplings of various elements lay typically 10% from the measured ones, and within 25% four times in five, though small ones can be far off."}, "notes": ["The gradients are for atoms at rest. Vzz is the tensor's principal value of largest size. A coupling is the size of eQVzz/h, for the isotope's tabulated quadrupole moment Q (Stone, IAEA, INDC(NDS)-0833, 2021). A site's number counts its element's sites in the structure's order.", "Our tests had no ²H, and no ¹⁴N in a molecule. Where water or a CH₃, NH₃ or NH₄ group turns, a measured coupling is an average, and can be far smaller.", "The remaining notes are on the crystal's structure and ground state.", "In a crystal of molecules, the gap in r²SCAN+rVV10 was typically 35 to 45% narrower than by G₀W₀ in our tests."], "caution": "Some of these results are doubtful; see the notes after them.", "values": {"sites": {"C1": {"Vzz_1e21_V_per_m2": 2.04, "asymmetry": 0.06}, "C2": {"Vzz_1e21_V_per_m2": 2.31, "asymmetry": 0.51}, "C3": {"Vzz_1e21_V_per_m2": 3.87, "asymmetry": 0.18}, "C4": {"Vzz_1e21_V_per_m2": 3.94, "asymmetry": 0.22}, "C5": {"Vzz_1e21_V_per_m2": 3.53, "asymmetry": 0.38}, "C6": {"Vzz_1e21_V_per_m2": 0.96, "asymmetry": 0.38}, "C7": {"Vzz_1e21_V_per_m2": 1.99, "asymmetry": 0.34}, "C8": {"Vzz_1e21_V_per_m2": 2.22, "asymmetry": 0.53}, "C9": {"Vzz_1e21_V_per_m2": -3.2, "asymmetry": 0.15}, "C10": {"Vzz_1e21_V_per_m2": 0.71, "asymmetry": 0.71}, "C11": {"Vzz_1e21_V_per_m2": 3.48, "asymmetry": 0.17}, "C12": {"Vzz_1e21_V_per_m2": 2.66, "asymmetry": 0.19}, "C13": {"Vzz_1e21_V_per_m2": 2.57, "asymmetry": 0.13}, "C14": {"Vzz_1e21_V_per_m2": -3.66, "asymmetry": 0.8}, "H1": {"Vzz_1e21_V_per_m2": 3.08, "asymmetry": 0.18, "isotope": "2H", "quadrupole_coupling_size_MHz": 0.213, "highest_NQR_line_MHz": 0.169}, "H2": {"Vzz_1e21_V_per_m2": 2.65, "asymmetry": 0.04, "isotope": "2H", "quadrupole_coupling_size_MHz": 0.183, "highest_NQR_line_MHz": 0.139}, "H3": {"Vzz_1e21_V_per_m2": 2.73, "asymmetry": 0.05, "isotope": "2H", "quadrupole_coupling_size_MHz": 0.189, "highest_NQR_line_MHz": 0.144}, "H4": {"Vzz_1e21_V_per_m2": 2.9, "asymmetry": 0.06, "isotope": "2H", "quadrupole_coupling_size_MHz": 0.2, "highest_NQR_line_MHz": 0.153}, "H5": {"Vzz_1e21_V_per_m2": 2.83, "asymmetry": 0.05, "isotope": "2H", "quadrupole_coupling_size_MHz": 0.196, "highest_NQR_line_MHz": 0.149}, "H6": {"Vzz_1e21_V_per_m2": 2.78, "asymmetry": 0.04, "isotope": "2H", "quadrupole_coupling_size_MHz": 0.192, "highest_NQR_line_MHz": 0.146}, "H7": {"Vzz_1e21_V_per_m2": 2.85, "asymmetry": 0.07, "isotope": "2H", "quadrupole_coupling_size_MHz": 0.197, "highest_NQR_line_MHz": 0.151}, "H8": {"Vzz_1e21_V_per_m2": 2.78, "asymmetry": 0.03, "isotope": "2H", "quadrupole_coupling_size_MHz": 0.192, "highest_NQR_line_MHz": 0.146}, "H9": {"Vzz_1e21_V_per_m2": 2.83, "asymmetry": 0.07, "isotope": "2H", "quadrupole_coupling_size_MHz": 0.196, "highest_NQR_line_MHz": 0.15}, "H10": {"Vzz_1e21_V_per_m2": 2.89, "asymmetry": 0.09, "isotope": "2H", "quadrupole_coupling_size_MHz": 0.2, "highest_NQR_line_MHz": 0.154}, "H11": {"Vzz_1e21_V_per_m2": 2.76, "asymmetry": 0.03, "isotope": "2H", "quadrupole_coupling_size_MHz": 0.19, "highest_NQR_line_MHz": 0.144}, "H12": {"Vzz_1e21_V_per_m2": 2.69, "asymmetry": 0.07, "isotope": "2H", "quadrupole_coupling_size_MHz": 0.186, "highest_NQR_line_MHz": 0.143}, "H13": {"Vzz_1e21_V_per_m2": 2.69, "asymmetry": 0.06, "isotope": "2H", "quadrupole_coupling_size_MHz": 0.186, "highest_NQR_line_MHz": 0.142}, "H14": {"Vzz_1e21_V_per_m2": 2.77, "asymmetry": 0.09, "isotope": "2H", "quadrupole_coupling_size_MHz": 0.191, "highest_NQR_line_MHz": 0.148}, "H15": {"Vzz_1e21_V_per_m2": 2.72, "asymmetry": 0.03, "isotope": "2H", "quadrupole_coupling_size_MHz": 0.188, "highest_NQR_line_MHz": 0.142}, "O1": {"Vzz_1e21_V_per_m2": 16.1, "asymmetry": 0.99, "isotope": "17O", "quadrupole_coupling_size_MHz": 9.98, "highest_NQR_line_MHz": 2.65}, "O2": {"Vzz_1e21_V_per_m2": 17.0, "asymmetry": 0.56, "isotope": "17O", "quadrupole_coupling_size_MHz": 10.5, "highest_NQR_line_MHz": 3.0}, "N1": {"Vzz_1e21_V_per_m2": -7.72, "asymmetry": 0.03, "Vzz_axis": "at 57° to its shortest bond (to C)", "isotope": "14N", "quadrupole_coupling_size_MHz": 3.82, "highest_NQR_line_MHz": 2.89}, "N2": {"Vzz_1e21_V_per_m2": -8.5, "asymmetry": 0.06, "Vzz_axis": "at 57° to its shortest bond (to C)", "isotope": "14N", "quadrupole_coupling_size_MHz": 4.2, "highest_NQR_line_MHz": 3.21}}}, "structure": {"cell": {"a": 6.881, "b": 9.062, "c": 9.724, "alpha": 80.67, "beta": 78.1, "gamma": 81.09}, "sites": [["C", "2i", -0.0067, 0.0365, 0.2396], ["C", "2i", 0.0448, 0.8777, 0.2509], ["C", "2i", 0.0982, 0.1174, 0.3072], ["C", "2i", 0.1579, 0.8964, 0.839], ["C", "2i", 0.1941, 0.1487, 0.8747], ["C", "2i", 0.2132, 0.7297, 0.8619], ["C", "2i", 0.2511, 0.9917, 0.8934], ["C", "2i", 0.24, 0.0416, 0.382], ["C", "2i", 0.2767, 0.8831, 0.3861], ["C", "2i", 0.301, 0.2515, 0.9299], ["C", "2i", 0.3109, 0.4608, 0.1992], ["C", "2i", 0.3016, 0.5651, 0.5358], ["C", "2i", 0.3495, 0.4096, 0.5569], ["C", "2i", 0.4533, 0.654, 0.4785], ["H", "2i", 0.0516, 0.5886, 0.2139], ["H", "2i", 0.0659, 0.2393, 0.2988], ["H", "2i", 0.0816, 0.6703, 0.8988], ["H", "2i", 0.1473, 0.6134, 0.5634], ["H", "2i", 0.3122, 0.699, 0.939], ["H", "2i", 0.2258, 0.3667, 0.9186], ["H", "2i", 0.2329, 0.3385, 0.6015], ["H", "2i", 0.3087, 0.2145, 0.0415], ["H", "2i", 0.3235, 0.0977, 0.4366], ["H", "2i", 0.3683, 0.9457, 0.9536], ["H", "2i", 0.2896, 0.6879, 0.7628], ["H", "2i", 0.375, 0.4808, 0.0856], ["H", "2i", 0.3688, 0.5351, 0.2548], ["H", "2i", 0.3619, 0.3443, 0.2383], ["H", "2i", 0.4549, 0.2513, 0.8708], ["O", "2i", 0.0994, 0.4796, 0.2241], ["O", "2i", 0.4175, 0.8113, 0.462], ["N", "2i", 0.047, 0.2117, 0.8073], ["N", "2i", 0.1884, 0.8043, 0.3221]], "relaxed_in": "r²SCAN+rVV10", "starting_structure": "a measured one from the Crystallography Open Database"}, "ground_state": {"method": "r²SCAN+rVV10", "program": "dft", "energy_above_hull_meV_per_atom": 179, "magnetic_order": "none"}, "notes_on_the_results": {"notes": ["By Löwdin's projections, N1's p orbital along the axis of Vzz holds 1.56 electrons, and the two across it 1.18 each on average; N2's p orbital along the axis of Vzz holds 1.59 electrons, and the two across it 1.18 each on average. These counts move charge from anions to cations, so they compare only between sites with like neighbours, and to about 0.03 electron. In our tests such counts followed large changes of a gradient, but not always those of about 10%.", "Where the asymmetry is near 1, Vzz's sign and axis say little.", "The remaining notes are on the crystal's structure and ground state.", "Its volume ends 9% smaller than in the measured structure from which it began. The calculation leaves out thermal and zero-point expansion."]}, "run_times": {"this_property": ["r²SCAN+rVV10 single point with electric field gradients (66 atoms, 72 k-points): 34 s on 16 vCPUs (AMD EPYC).", "r²SCAN+rVV10 single point (66 atoms, 72 k-points): 39 s on 16 vCPUs (AMD EPYC).", "Together these used 19 vCPU-minutes."]}}